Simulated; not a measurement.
{"title": "an adsorbed RuO₂Cl taking Cl from the terrace, and leaving as RuO₂Cl₂, on Ru(0001) with 1 Cl on the cell's terrace", "sort": "a metal adatom's uptake of a ligand, and its desorption", "process": "chemical etching, by neutral molecules or atoms in a vacuum, with no ions, light or solvent", "equation": "*RuO₂Cl + *Cl → RuO₂Cl₂(g)", "notation": "A star marks an atom or group that is bound to the metal, and (g) one molecule in the gas. The adatom is written with every ligand that touches it, whether or not that also touches the terrace.", "surface": "Ru(0001), with one Ru adatom as *RuO₂Cl, and 1 further Cl on the terrace in each cell (1.0 per nm²). A learned potential relaxed 240 arrangements, and DFT 3 of the lowest that have just those ligands on the adatom, a further Cl near it and a whole terrace. The lowest that kept those ligands and the terrace in DFT began the search for paths. But the energies count from a form that r²SCAN+rVV10 puts about 0.06 eV lower. It came from a later check, which compared the minima that DFT had already met with any new ones that a learned potential proposed and DFT relaxed, with the further Cl at any distance. Another may be lower still.", "series": [{"series": "A metal's adatom takes a ligand from the terrace and desorbs (the element that it takes: Cl; the atoms of that element that it already has: 1; its other ligands, which are O atoms: 2; the atoms of that element on the cell's terrace: 1)", "what_changes": "the metal and its face", "here": "Ru on Ru(0001)"}, {"series": "A metal's adatom takes a ligand from the terrace and desorbs (the metal and its face: Ru on Ru(0001); the atoms of that element that it already has: 1; its other ligands, which are O atoms: 2; the atoms of that element on the cell's terrace: 1)", "what_changes": "the element that it takes", "here": "Cl"}, {"series": "A metal's adatom takes a ligand from the terrace and desorbs (the metal and its face: Ru on Ru(0001); the element that it takes: Cl; its other ligands, which are O atoms: 2; the atoms of that element on the cell's terrace: 1)", "what_changes": "the atoms of that element that it already has", "here": 1}, {"series": "A metal's adatom takes a ligand from the terrace and desorbs (the metal and its face: Ru on Ru(0001); the element that it takes: Cl; the atoms of that element that it already has: 1; the atoms of that element on the cell's terrace: 1)", "what_changes": "its other ligands, which are O atoms", "here": 2}, {"series": "A metal's adatom takes a ligand from the terrace and desorbs (the metal and its face: Ru on Ru(0001); the element that it takes: Cl; the atoms of that element that it already has: 1; its other ligands, which are O atoms: 2)", "what_changes": "the atoms of that element on the cell's terrace", "here": 1}], "method": {"slab": "The slab was cut from the bulk crystal, with 4 atomic layers. The lowest 2 are held at the bulk's places. For this record DFT relaxed all but the 32 held atoms of the slab's 69 (Ru₆₅O₂Cl₂), in a periodic cell of 10.79 by 10.79 Å at 120° (1.01 nm²) that is 22.5 Å high.", "dft": "Plane-wave PAW DFT, with a cutoff of 540 eV (around which the plane waves fade out), a 3×3 mesh of k-points shifted from Γ by 0.5 and 0.5 of a step, Gaussian smearing of 0.2 eV and a dipole correction. Each gas is one molecule in a box, at the same cutoff. Structures were converged on r²SCAN+rVV10's own forces, to 0.03 eV/Å unless a doubt says otherwise, by our optimiser, in which a learned potential only chooses the next point. Each energy is then a single point with a search for lower electronic states, magnetic ones included. The values in rev-vdW-DF2 and RPBE are such single points on r²SCAN+rVV10's structures, and not those methods' own minima or saddles. RPBE has no dispersion term, so can put a state that dispersion binds, as it does a large adsorbed molecule, far too high.", "search": "Paths were searched with the potential PET-MAD (PET-MAD-S 1.6, learned from r²SCAN without spin), with D3(BJ) added. From 2 choices of reacting atoms it relaxed 80 poses with the bonds half made, tried to climb from 2 of them to saddles, and drove the bonds from 10 other starts, and found 8 paths, repeats included. The choices were of these sorts: with Cl pulled along the terrace; with Cl pulled off the terrace. 2 of the lowest paths were then tried in DFT. The record gives the lowest, preferring those without side reactions. A lower path, or another reaction altogether, may exist. Beside those counts, a second search from 22 new starts, with another learned potential, offered DFT no further path.", "zero_point_terms": "They are harmonic, from the vibrations of 9 atoms at and around the reacting bonds, with all the others held.", "warnings": "The optimiser's points go through the program's interface for dynamics, which can warn of a trajectory's energy whenever the search jumps to an unrelated structure. A real change of electronic state at a given structure shows against its single point, and is then listed as a doubt."}, "known_errors": ["This sort of step hasn't been checked against measurements. In a related check of 14 measured bonds of H, O, Cl and I atoms to metals, r²SCAN+rVV10 overbound by a mean 12% (28% in the four with a halogen), where RPBE erred by 5%.", "In 25 such steps whose site and path were searched again, from other seeds and harder, the barrier moved by a mean 0.09 eV (16%). It fell by 0.1 to 0.2 eV in four, and rose by 0.1 to 0.5 eV in six. ", "Energies are electronic ones, extrapolated to no smearing, with no zero-point, thermal or entropy terms and no spin–orbit coupling. They hold for this slab and coverage, and the slab's size wasn't varied for this case.", "The adatom stands for one that a step edge, an ion or earlier etching has supplied, and the cost of making it isn't included. Real metals often etch through a thicker reacted layer, or as dimers and trimers, which weren't calculated."], "doubts": ["Some of these results are doubtful; see the notes after them."], "reacting_bonds": {"mechanism_searched": "The adatom binds one more Cl, which may also stay bound to the terrace. The path ends at the adsorbed RuO₂Cl₂, if that has a minimum, and the desorption is then given only as an energy.", "bonds_to_form": ["Ru65–Cl69"], "bonds_free_to_break_or_stay": ["Ru55–Cl69", "Ru60–Cl69", "Ru56–Cl69"]}, "outcome": "No saddle was found. The atoms were dragged into the product's bonding, and fell out of it when they were let go. So as far as it was followed, the step needs only the rise to the products apart. The rest of the way to the gas wasn't calculated.", "values": [{"quantity": "rise with no saddle", "definition": "The energy of the products apart less that of the surface before the step. r²SCAN+rVV10 found no saddle on the way. The other methods didn't test for one.", "eV": {"r²SCAN+rVV10": 6.54, "rev-vdW-DF2": 5.88, "RPBE": 4.01}, "agreement": "The slab's 2 methods with dispersion span 0.66 eV, or 10% of r²SCAN+rVV10's value.", "zero_point_term_to_add_eV": {"r²SCAN+rVV10": -0.02}}, {"quantity": "reaction energy", "definition": "The energy of the products apart less that of the surface before the step. It's negative where the step releases energy. The surface after was relaxed from this path's end, and may not be in its lowest form.", "eV": {"r²SCAN+rVV10": 6.54, "rev-vdW-DF2": 5.88, "RPBE": 4.01}, "agreement": "The slab's 2 methods with dispersion agree on the sign, and span 0.66 eV, or 10% of r²SCAN+rVV10's value. RPBE, without dispersion, has the same sign as r²SCAN+rVV10.", "zero_point_term_to_add_eV": {"r²SCAN+rVV10": -0.02}}, {"quantity": "reaction energy to the lowest adsorbed product found", "definition": "The energy of the lowest adsorbed product found, less that of the surface before the step. It came from a later check, which compared the minima that DFT had already met with any new ones that a learned potential proposed and DFT relaxed. No path to it is given. In it the adatom is on 3 terrace atoms, and has O at 1.86 Å (on 1 terrace atom), O at 1.86 Å (on 1 terrace atom), Cl at 2.59 Å (on 2 terrace atoms) and Cl at 2.59 Å (on 2 terrace atoms).", "eV": {"r²SCAN+rVV10": 0.34, "rev-vdW-DF2": 0.37, "RPBE": 0.52}, "agreement": "The slab's 2 methods with dispersion agree on the sign, and span 0.03 eV, or 9% of r²SCAN+rVV10's value. RPBE, without dispersion, has the same sign as r²SCAN+rVV10."}, {"quantity": "desorption energy from the lowest adsorbed product found", "definition": "The energy of the products apart less that of this adsorbed product. No barrier to it was searched for.", "eV": {"r²SCAN+rVV10": 6.21, "rev-vdW-DF2": 5.5, "RPBE": 3.5}, "agreement": "The slab's 2 methods with dispersion agree on the sign, and span 0.71 eV, or 11% of r²SCAN+rVV10's value. RPBE, without dispersion, has the same sign as r²SCAN+rVV10."}], "states": {"about": "All of these are r²SCAN+rVV10's, unless a key names another method. An atom's number is its place in the cell, and a bonded neighbour is any atom within about 1.3 times the sum of the covalent radii, which at a saddle can be a mere contact. Energies count from the surface before the step, with any arriving gas far away. Where a molecule has no bound empty level, its LUMO is a state of its box. A d band's centre is taken from 10 eV below the Fermi level to 5 eV above. The dipole is the whole cell's, and is positive where its positive end is on top.", "in_order": [{"state": "the surface before the step", "is": "a minimum", "energy_eV": 0.0, "lengths_Å": {"Ru65–Cl69": 6.05, "Ru55–Cl69": 3.69, "Ru60–Cl69": 4.56, "Ru56–Cl69": 2.47}, "bonded_neighbours_Å": {"Ru55": "9 Ru at 2.56 to 2.74", "Ru56": "Cl69 2.47, 9 Ru at 2.58 to 2.74", "Ru60": "9 Ru at 2.56 to 2.72", "Ru65": "O66 2.04, O67 2.04, Cl68 2.25, Ru58 2.28, Ru54 2.53, Ru59 2.53", "Cl69": "Ru51 2.47, Ru56 2.47, Ru52 2.47"}, "bader_charges_e": {"Ru55": -0.02, "Ru56": 0.09, "Ru60": -0.03, "Ru65": 0.81, "Cl69": -0.46}, "work_function_eV": 5.85, "d_band_centres_from_the_fermi_level_eV": {"Ru55": -1.65, "Ru56": -1.75, "Ru60": -1.69, "Ru65": -1.7}, "dipole_e_Å": -0.38}, {"state": "the path's start", "is": "a minimum", "energy_eV": 0.07, "lengths_Å": {"Ru65–Cl69": 4.51, "Ru55–Cl69": 2.48, "Ru60–Cl69": 2.47, "Ru56–Cl69": 2.47}, "other_bonds_since_the_reactants": "Ru51–Cl69 and Ru52–Cl69 parted"}, {"state": "the path's end", "is": "no minimum, but the point to which the atoms were dragged", "energy_eV": 5.96, "lengths_Å": {"Ru65–Cl69": 2.23, "Ru55–Cl69": 4.88, "Ru60–Cl69": 4.62, "Ru56–Cl69": 5.93}, "other_bonds_since_the_reactants": "Ru51–Cl69, Ru52–Cl69, Ru53–O67, Ru54–Ru65, Ru54–O67, Ru58–Ru65, Ru59–Ru65, Ru59–O66 and 1 more parted"}, {"state": "the surface after the step", "is": "a minimum", "bonded_neighbours_Å": {"Ru55": "9 Ru at 2.57 to 2.70", "Ru56": "9 Ru at 2.57 to 2.70", "Ru60": "9 Ru at 2.57 to 2.70"}, "bader_charges_e": {"Ru55": -0.06, "Ru56": -0.06, "Ru60": -0.06}, "work_function_eV": 5.15, "dipole_e_Å": 0.02}, {"state": "the leaving gas", "is": "a molecule of RuO₂Cl₂", "lengths_Å": {"Ru65–Cl69": 2.22}, "bonded_neighbours_Å": {"Ru65": "O67 1.67, O66 1.67, Cl69 2.22, Cl68 2.22", "Cl69": "Ru65 2.22"}, "bader_charges_e": {"Ru65": 1.86, "Cl69": -0.33}, "homo_lumo_gap_eV": {"r²SCAN+rVV10": 1.12}}]}, "structures": {"about": "Positions in Å of the reacting groups and the atoms that hold them, with the vacuum along +z. The minima and saddles are r²SCAN+rVV10's. The slab is periodic in its plane, so two bonded atoms may be printed a cell apart.", "the path's start": "Ru53 4.03 0.81 12.39; Ru54 2.63 3.09 12.41; Ru55 1.33 5.46 12.30; Ru56 -0.01 7.80 12.31; Ru58 5.55 3.03 12.30; Ru59 4.05 5.50 12.39; Ru60 2.69 7.78 12.31; Ru63 6.73 5.45 12.39; Ru65 4.38 3.70 14.13; O66 5.34 5.50 13.91; O67 3.32 1.97 13.92; Cl68 4.99 3.37 16.26; Cl69 1.33 7.02 14.23", "the surface after the step": "Ru53 -1.35 10.12 12.30; Ru54 2.69 3.12 12.30; Ru55 1.35 5.45 12.30; Ru56 0.00 7.79 12.30; Ru58 5.39 3.12 12.30; Ru59 4.04 5.45 12.30; Ru60 2.69 7.79 12.30; Ru63 -4.05 5.45 12.30"}, "notes_on_the_results": {"doubts": ["Another form of this site rearranged as DFT relaxed it, and ended 0.11 eV below the one from which the first paths were sought.", "The program warned of the electronic state or energy of the path's end (density in vacuum)."]}, "run_times": ["search for an adatom's site with the learned potential PET-MAD and D3(BJ), 2 runs (69 atoms): 328 to 626 s each on 16 vCPUs (Intel Xeon).", "r²SCAN+rVV10 relaxation, with the learned potential PET-MAD choosing the steps, 10 runs (64 to 69 atoms): 106 to 1,585 s each on 16 vCPUs (AMD EPYC, AMD EPYC 9755, Intel Xeon).", "r²SCAN+rVV10 single point, with a search for lower electronic states, 12 runs (64 to 69 atoms): 456 to 1,694 s each on 16 vCPUs (AMD EPYC, AMD EPYC 9755, Intel Xeon).", "r²SCAN+rVV10 relaxations of a molecule in the DFT code, from several shapes and spins (5 atoms): 970 s on 8 vCPUs (AMD EPYC).", "search for the step's paths with the learned potential PET-MAD and D3(BJ) (69 atoms): 481 s on 16 vCPUs (AMD EPYC).", "starts for a second search with the learned potential PET-MAD and D3(BJ) (69 atoms): 383 s on 8 vCPUs (AMD EPYC).", "searches for saddles and their ends with a learned potential, and not DFT (69 atoms): 23 s on one shared H100.", "r²SCAN+rVV10 search for saddles and their ends in the DFT code, with the learned potential PET-MAD choosing the steps (69 atoms): 8,274 s on 16 vCPUs (Intel Xeon).", "r²SCAN+rVV10 relaxation of a molecule in the DFT code, with the learned potential PET-MAD choosing the steps, 2 runs (5 atoms): 28 to 67 s each on 8 vCPUs (AMD EPYC).", "r²SCAN+rVV10 single point of a molecule in the DFT code, with a search for lower electronic states, 2 runs (5 atoms): 58 to 107 s each on 8 vCPUs (AMD EPYC).", "rev-vdW-DF2 single point of a molecule in the DFT code, with a search for lower electronic states (5 atoms): 58 s on 8 vCPUs (Intel Xeon).", "RPBE single point of a molecule in the DFT code, with a search for lower electronic states (5 atoms): 17 s on 8 vCPUs (AMD EPYC).", "rev-vdW-DF2 single point, with a search for lower electronic states, 3 runs (64 to 69 atoms): 214 to 591 s each on 16 vCPUs (AMD EPYC, AMD EPYC 9755).", "RPBE single point, with a search for lower electronic states, 3 runs (64 to 69 atoms): 287 to 601 s each on 16 vCPUs (AMD EPYC, AMD EPYC 9755).", "r²SCAN+rVV10 force constants by finite differences in the DFT code, 2 runs (64 to 69 atoms): 516 to 2,829 s each on 16 vCPUs (AMD EPYC, AMD EPYC 9755).", "r²SCAN+rVV10 force constants by finite differences in the DFT code (5 atoms): 131 s on 8 vCPUs (Intel Xeon)."]}